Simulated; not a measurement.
{"formula": "TiPt", "space_group": "Pmma", "property": "relaxed structure and ground state", "method": {"name": "r²SCAN+D4", "program": "dft", "in_general": "The crystal is relaxed with density functional theory in a plane-wave PAW code, using r²SCAN+D4, with spin. That is r²SCAN, a meta-GGA functional, with the D4 correction for dispersion forces. DFT starts from a learned potential's guess (PET-MAD or PET-OMat) where that lies near the starting structure, and from the starting structure too where the guess goes far. A few collinear magnetic orders are tried wherever a moment survives, and the relaxation keeps the starting symmetry unless such an order lowers it. All this is at 0 K, for perfectly ordered crystals, without zero-point energy, spin–orbit coupling or a Hubbard U. D4 adds an attraction between pairs of atoms, whose strength goes by their elements, their numbers of neighbours and their estimated charges, and a term for triples. For many elements the pairs' strength can change abruptly with the number of neighbours, which put steps of up to 40 meV per atom in the energies of their measured crystals as we scaled the cells. Such steps turned up with Be, Na, Mg, K, Ca, Cr, Mn, Fe, Co, Ni, Rb, Sr, Tc, Ru, Pd, In, Sn, Cs, Ba, Eu, Re, Os, Tl and Pb, though seldom with some of them. Smaller ones, of up to about 7 meV per atom, also turned up with some of the other elements, most often Mo and W."}, "structure": {"cell": {"a": 4.584, "b": 2.768, "c": 4.841}, "sites": [["Ti", "2e", 0.25, 0, 0.1987], ["Pt", "2f", 0.25, 0.5, 0.6871]], "relaxed_in": "r²SCAN+D4", "starting_structure": "a calculated one from the Materials Project", "before_relaxation": {"space_group": "Pmma", "cell": {"a": 4.6, "b": 2.768, "c": 4.85}, "sites": [["Ti", "2e", 0.25, 0, 0.1988], ["Pt", "2f", 0.25, 0.5, 0.6878]]}}, "values": {"volume_Å3_per_atom": 15.36, "density_g_per_cm3": 13.14, "formation_energy_eV_per_atom": -0.995, "band_gap_eV": 0.0, "magnetic_order": "antiferromagnetic", "net_spin_moment_μB_per_formula_unit": 0.0, "largest_atomic_spin_moment_μB": 0.33}, "notes_on_the_results": {"notes": ["Relaxed TiPt: space group Pmma, 4 atoms in the primitive cell, 15.36 Å³ per atom, 13.14 g/cm³", "Neighbours: Ti has 8 Pt (4 at 2.73, 2 at 2.74 and 2 at 2.84 Å) and 4 Ti (2 at 2.77 and 2 at 2.99 Å) [anticuboctahedron]. Pt has 8 Ti (4 at 2.73, 2 at 2.74 and 2 at 2.84 Å) and 4 Pt (2 at 2.77 and 2 at 2.92 Å) [anticuboctahedron].", "Formation energy: −0.995 eV per atom, from ω-Ti (space group P6/mmm; r²SCAN+D4 puts this form 18 meV per atom lower than hcp Ti) and fcc Pt (space group Fm-3m).", "Magnetism: undecided, since the lowest states are too close to rank with confidence. The results here are for one of them, which is antiferromagnetic, with no net moment. Spins are parallel out to 2.99 Å, and opposed in all of the Ti–Ti pairs at 3.71 Å and in none at 4.08 Å. The spins form (001) layers 1.9 to 2.9 Å apart, two up and two down. The moments within atomic spheres, whose radii are about 0.4 of each atom's shortest bond and so grow with it, are Ti ±0.33 μB. DFT often gives a metal weak moments that the real one lacks, so these may not be real.", "This is the lowest state found from nine collinear starts. On the structure relaxed from parallel spins, rougher runs with fewer k-points give the states these energies in meV per Ti, by the share of Ti–Ti pairs that are opposed: this order (none at 3.00 Å and all at 3.72 Å), −1.3; all at 3.00 Å and none at 3.72 Å, −1.2; no moments, 0. With each relaxed and with the full k-points, this state lies 2.6 meV per Ti below the state without moments.", "Band gap (r²SCAN+D4): none, so it is a metal. The density of states at the Fermi level, averaged over about 0.1 eV, is 0.75 per eV per atom."]}, "run_times": {"this_calculation": ["r²SCAN+D4 single point, 12 runs: from 5 s (4 atoms, 540 k-points, light settings) to 23 s (8 atoms, 256 k-points, spin-polarised, light settings) on 4 vCPUs, summing to 2.8 min.", "r²SCAN+D4 single point (8 atoms, 1,700 k-points, spin-polarised): 15 s on 16 vCPUs (AMD EPYC).", "r²SCAN+D4 relaxation, 5 runs: from 10 s to 16 s (both of those: 4 atoms, 600 k-points, spin-polarised, 6 steps) on 16 vCPUs, summing to 67 s.", "r²SCAN+D4 single point with band energies (8 atoms, 1,700 k-points, bands at 327 k-points, spin-polarised): 17 s on 16 vCPUs (AMD EPYC).", "Together these used 38 vCPU-minutes."]}}